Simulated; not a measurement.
{"material": "amorphous SiO₂/largely crystalline HfO₂ with an oxide layer of 75% Sc and 25% Be", "family": "dipole layers between amorphous silica and largely crystalline hafnia", "design": {"dopant": "Be", "codopant": "Sc", "share": 75}, "added_cations_1e14_per_cm2": {"Be": 1.81, "Sc": 5.44}, "method": "Learned potentials made this structure. NEP89 quenched the two films, and PET-MAD relaxed them, and then, with every mass set to 25 u, melted the middle of the stack at 5000 K, held it at 3200 K for 4.5 ps, cooled it to 1400 K in 9 ps and then to 100 K, and relaxed it. r²SCAN at 500 eV (PAW, Γ point, dipole correction) then relaxed it for up to 12 steps, towards 0.12 eV/Å. Atoms tagged 0 stayed where the potentials put them, and those tagged 2 moved as one body. The undoped stacks' and crystalline oxides' values were calculated beforehand in the DFT code, with the same PAW files. A threshold shift is the vacuum step of a blank, which is the same stack with a layer of HfO₂, less this stack's.", "check_against_measurements": "This method missed its check: for six elements, differences between mean shifts were 0.32 V off, where 0.25 was allowed and predicting no change gives 0.44. That supports a large change's direction, and not its size. The other quantities are unchecked. No measured shift was compared for Be. Measured with Sc alone, in other stacks: −0.05 V for a whole film of its oxide, with fixed charge taken out (Adachi et al., ECS Transactions 11(4), 157, 2007).", "limits": "There is no silicon channel, gate metal or fixed charge, and the layer was put at the interface by hand. The potentials have no explicit long-range electrostatics. PET-MAD's energies favour large dipoles more than r²SCAN's do, so it probably exaggerates differences between layers. The slab's free faces can set its gap. The melt's height is fixed by an assumed volume for each oxide, which the added thickness mostly repeats.", "note": "This is one small glass. Its step scatters from glass to glass by 0.6 to 1.2 V, depending on the layer, so only the mean of many is a prediction. A state's shares are as the DFT code divides it among the atoms, and another division would give other shares.", "zero_of_the_shifts": "The blank only adds HfO₂ to HfO₂, which should shift nothing, yet its vacuum step lies 0.26 ± 0.05 V from that of the stack with no layer, for an unknown cause. So the zero of these shifts is unsure by about that much, and those from the blank were mostly more negative than the measured ones. This layer's mean shift is negative from the blank and positive from the stack with no layer, so the calculation doesn't show which way it moves a threshold.", "threshold_shift_of_all_cells_V": {"mean": -0.103, "standard_error": 0.061, "cells": 128, "mean_from_the_stack_with_no_layer": 0.162}, "r2SCAN": {"vacuum_step_hafnia_less_silica_eV": -1.954, "slab_gap_eV": 4.317, "highest_filled_state_shares": {"Si": 0.02, "O": 0.95, "Hf": 0.01, "Be": 0.01, "Sc": 0.01}, "lowest_empty_state_shares": {"Si": 0.0, "O": 0.39, "Hf": 0.6, "Be": 0.0, "Sc": 0.01}, "threshold_shift_V": 0.261, "largest_force_left_eV_per_angstrom": 0.583, "dopants": {"Be": {"effective_coordination_number": 2.97, "oxygen_bond_angstrom": 1.561, "share_of_its_oxygens_on_Si": 0.83, "share_of_its_oxygens_on_Hf": 0.17}, "Sc": {"effective_coordination_number": 4.89, "oxygen_bond_angstrom": 2.089, "share_of_its_oxygens_on_Si": 0.48, "share_of_its_oxygens_on_Hf": 0.52}}, "Si_O_Si_bridges": 40, "oxygens_on_one_Si": 16, "O_O_bonds": 0}, "structure_from_the_learned_potentials": {"cell_angstrom": [10.5, 10.5, 28.0], "elements": "Si O O O O O Si O O O O O Si Si O Si O O O Si O O O Si O Si Si Si O O Si Si O Si Si Si O O O Si Si O Si O O Si O O O O O Si O Si O O O O Si O Si O Si O O O O O O O O O O O O O O O Hf Hf O O O O O Hf Hf Hf Hf O O O O O O O Hf O Hf Hf O Hf O Hf Hf O O O O O Hf O O O O O O Hf O O O Hf O O Hf Hf O Hf O O Hf O Hf Hf O Hf O O O O O O Hf Hf O O Be Sc O Sc Sc Sc O O Sc Be O Sc O O O O O", "tags": "1101111100111111100001001000011101100010000010000010101010100010111001111112221212212121112122112122222122211121121221121211111222122122111222111111111111111111111", "positions_angstrom": [[10.29, 1.687, 11.644], [1.516, 8.236, 12.198], [5.498, 1.942, 7.653], [4.485, 10.024, 11.029], [4.746, 0.35, 14.392], [3.601, 8.131, 9.496], [2.549, 6.94, 9.257], [6.507, 9.253, 15.507], [8.62, 5.064, 6.554], [3.021, 6.167, 7.86], [3.645, 0.059, 17.192], [7.827, 6.875, 11.533], [4.88, 8.651, 10.301], [3.312, 0.972, 13.975], [0.44, 0.379, 12.353], [7.722, 9.15, 14.427], [6.068, 6.731, 13.764], [2.45, 4.68, 5.65], [6.457, 4.384, 7.882], [3.416, 8.642, 6.114], [3.221, 0.674, 7.293], [8.092, 5.763, 9.194], [1.993, 8.897, 6.91], [6.089, 3.212, 6.831], [10.237, 5.021, 14.992], [8.752, 9.887, 7.176], [2.376, 6.126, 6.345], [6.188, 8.374, 7.665], [5.011, 3.895, 5.828], [3.874, 1.693, 9.788], [2.088, 6.737, 12.168], [4.449, 1.138, 11.224], [9.232, 0.253, 5.876], [8.642, 5.75, 10.708], [10.486, 4.668, 11.801], [0.744, 7.982, 7.437], [3.233, 3.182, 7.646], [9.786, 8.64, 7.348], [1.088, 7.593, 8.959], [7.53, 5.58, 7.669], [8.826, 3.444, 6.455], [0.48, 1.343, 7.493], [0.002, 1.269, 5.934], [3.533, 9.895, 5.084], [2.47, 6.158, 10.667], [3.462, 3.5, 6.047], [7.404, 2.807, 5.983], [4.726, 8.61, 7.048], [8.807, 0.345, 8.495], [3.287, 2.171, 5.14], [5.339, 7.612, 11.429], [3.953, 1.818, 8.195], [2.745, 2.11, 15.043], [2.821, 0.724, 5.687], [3.386, 1.517, 12.421], [9.991, 2.781, 5.527], [4.984, 4.389, 14.898], [9.069, 2.975, 7.997], [6.587, 7.447, 12.432], [6.768, 6.92, 7.247], [9.789, 1.638, 8.554], [0.836, 6.633, 6.507], [6.27, 3.72, 15.487], [7.237, 9.408, 7.001], [5.892, 1.639, 11.657], [10.423, 1.756, 10.021], [8.827, 4.6, 11.942], [3.229, 7.18, 5.433], [1.272, 0.677, 5.173], [10.29, 5.629, 10.469], [6.267, 1.785, 19.199], [6.112, 8.72, 9.239], [1.069, 5.267, 18.88], [9.083, 5.144, 19.288], [9.061, 1.7, 19.274], [10.217, 5.215, 22.867], [2.16, 5.22, 22.906], [7.728, 3.472, 21.098], [2.491, 1.815, 17.298], [1.012, 10.465, 22.487], [7.186, 2.764, 14.517], [10.254, 3.464, 20.909], [2.161, 8.714, 22.906], [8.536, 0.053, 14.3], [4.961, 5.226, 22.848], [10.457, 0.034, 18.669], [3.592, 8.719, 21.372], [2.547, 5.187, 17.388], [4.336, 6.344, 14.79], [1.267, 8.964, 18.591], [4.963, 1.726, 22.85], [6.663, 10.204, 17.915], [10.254, 6.966, 20.91], [5.003, 6.971, 20.889], [0.708, 8.752, 15.273], [8.889, 3.368, 17.32], [8.845, 5.222, 21.394], [7.153, 8.929, 12.917], [8.844, 1.722, 21.394], [1.012, 6.967, 22.488], [7.73, 6.974, 21.098], [6.253, 10.474, 22.481], [4.962, 8.724, 22.846], [2.23, 8.987, 16.548], [1.013, 3.466, 22.489], [2.474, 10.466, 21.088], [5.002, 3.47, 20.893], [4.211, 8.643, 19.157], [10.427, 2.279, 14.773], [3.779, 5.225, 19.259], [6.254, 3.473, 22.481], [2.146, 10.316, 13.988], [6.308, 5.008, 18.824], [7.402, 5.224, 22.911], [3.723, 1.713, 19.192], [2.476, 3.47, 21.091], [10.217, 8.723, 22.866], [7.671, 1.547, 17.81], [7.373, 4.908, 15.861], [2.163, 1.716, 22.906], [6.199, 2.838, 16.906], [6.254, 6.974, 22.478], [4.271, 6.339, 16.998], [2.518, 5.297, 15.349], [5.082, 6.81, 18.746], [7.886, 5.503, 17.718], [1.503, 7.045, 17.073], [3.593, 1.719, 21.374], [7.404, 1.726, 22.916], [7.726, 10.476, 21.1], [5.083, 3.394, 18.78], [7.401, 8.725, 22.912], [3.592, 5.221, 21.374], [4.922, 0.028, 18.789], [2.473, 6.969, 21.087], [8.844, 8.725, 21.392], [9.214, 8.758, 19.166], [1.127, 0.319, 16.712], [3.701, 3.472, 17.343], [5.001, 10.472, 20.893], [10.221, 1.716, 22.862], [10.252, 10.463, 20.907], [0.216, 7.194, 18.817], [10.442, 3.524, 18.729], [3.337, 6.552, 13.141], [0.996, 5.564, 12.743], [4.984, 9.536, 15.179], [7.974, 8.787, 17.206], [8.641, 8.04, 15.166], [7.219, 1.324, 13.038], [10.378, 6.972, 15.487], [0.109, 0.297, 14.787], [6.853, 7.284, 17.911], [8.754, 1.783, 12.055], [9.019, 3.548, 15.231], [1.467, 9.693, 12.648], [1.203, 3.538, 16.958], [1.43, 3.789, 14.669], [3.883, 8.415, 15.445], [9.068, 0.118, 17.159], [9.396, 6.9, 17.3], [1.081, 1.782, 18.841], [0.546, 3.151, 12.079]]}, "structure_after_r2SCAN": {"cell_angstrom": [10.5, 10.5, 28.0], "elements": "Si O O O O O Si O O O O O Si Si O Si O O O Si O O O Si O Si Si Si O O Si Si O Si Si Si O O O Si Si O Si O O Si O O O O O Si O Si O O O O Si O Si O Si O O O O O O O O O O O O O O O Hf Hf O O O O O Hf Hf Hf Hf O O O O O O O Hf O Hf Hf O Hf O Hf Hf O O O O O Hf O O O O O O Hf O O O Hf O O Hf Hf O Hf O O Hf O Hf Hf O Hf O O O O O O Hf Hf O O Be Sc O Sc Sc Sc O O Sc Be O Sc O O O O O", "tags": "1101111100111111100001001000011101100010000010000010101010100010111001111112221212212121112122112122222122211121121221121211111222122122111222111111111111111111111", "positions_angstrom": [[10.602, 1.742, 11.59], [1.813, 8.265, 11.93], [5.498, 1.942, 7.653], [4.491, 9.91, 11.007], [5.061, -0.15, 14.16], [3.606, 8.058, 9.493], [2.534, 6.891, 9.248], [6.926, 8.829, 15.308], [8.62, 5.064, 6.554], [3.021, 6.167, 7.86], [4.171, -0.457, 16.945], [7.981, 6.747, 11.399], [4.896, 8.549, 10.276], [3.666, 0.604, 13.848], [0.878, 0.398, 11.848], [8.084, 8.754, 14.18], [6.296, 6.444, 13.559], [2.45, 4.68, 5.65], [6.457, 4.384, 7.882], [3.416, 8.642, 6.114], [3.221, 0.674, 7.293], [8.182, 5.648, 9.156], [1.993, 8.897, 6.91], [6.089, 3.212, 6.831], [10.577, 4.419, 14.685], [8.752, 9.887, 7.176], [2.376, 6.126, 6.345], [6.188, 8.374, 7.665], [5.011, 3.895, 5.828], [3.982, 1.651, 9.792], [2.233, 6.747, 12.08], [4.69, 1.016, 11.128], [9.232, 0.253, 5.876], [8.784, 5.587, 10.635], [10.645, 4.701, 11.852], [0.744, 7.982, 7.437], [3.233, 3.182, 7.646], [9.786, 8.64, 7.348], [1.082, 7.568, 8.96], [7.53, 5.58, 7.669], [8.826, 3.444, 6.455], [0.48, 1.343, 7.493], [0.002, 1.269, 5.934], [3.533, 9.895, 5.084], [2.5, 6.028, 10.619], [3.462, 3.5, 6.047], [7.404, 2.807, 5.983], [4.726, 8.61, 7.048], [8.807, 0.345, 8.495], [3.287, 2.171, 5.14], [5.41, 7.471, 11.349], [3.953, 1.818, 8.195], [3.187, 1.642, 15.02], [2.821, 0.724, 5.687], [3.832, 1.45, 12.448], [9.991, 2.781, 5.527], [5.342, 3.96, 14.608], [9.069, 2.975, 7.997], [6.713, 7.263, 12.259], [6.768, 6.92, 7.247], [9.789, 1.638, 8.554], [0.836, 6.633, 6.507], [6.594, 3.205, 15.179], [7.237, 9.408, 7.001], [6.252, 1.28, 11.372], [10.335, 1.985, 10.01], [8.987, 4.523, 11.984], [3.229, 7.18, 5.433], [1.272, 0.677, 5.173], [10.409, 5.422, 10.385], [6.792, 1.283, 18.867], [6.13, 8.698, 9.238], [1.543, 4.709, 18.659], [9.572, 4.71, 18.949], [9.531, 1.14, 18.962], [10.715, 4.684, 22.566], [2.658, 4.69, 22.606], [8.226, 2.942, 20.798], [3.004, 1.275, 17.147], [1.51, 9.934, 22.186], [7.307, 2.117, 14.189], [10.753, 2.934, 20.609], [2.66, 8.184, 22.606], [8.954, -0.386, 14.016], [5.46, 4.696, 22.547], [10.937, -0.504, 18.414], [4.091, 8.189, 21.071], [3.004, 4.672, 17.186], [4.593, 5.907, 14.566], [1.703, 8.406, 18.426], [5.462, 1.195, 22.549], [7.242, 9.667, 17.702], [10.752, 6.436, 20.61], [5.501, 6.441, 20.589], [1.196, 8.22, 15.124], [9.298, 2.876, 17.062], [9.343, 4.692, 21.094], [7.31, 8.752, 12.727], [9.343, 1.192, 21.093], [1.511, 6.437, 22.188], [8.228, 6.444, 20.798], [6.751, 9.944, 22.181], [5.46, 8.193, 22.545], [2.688, 8.419, 16.439], [1.512, 2.936, 22.188], [2.972, 9.936, 20.788], [5.5, 2.939, 20.593], [4.74, 8.114, 18.849], [10.761, 1.723, 14.656], [4.302, 4.716, 18.98], [6.753, 2.943, 22.181], [2.371, 10.122, 13.729], [6.831, 4.476, 18.445], [7.9, 4.694, 22.61], [4.252, 1.175, 18.929], [2.975, 2.939, 20.791], [10.716, 8.192, 22.565], [8.177, 1.078, 17.456], [7.826, 4.278, 15.403], [2.662, 1.185, 22.605], [6.609, 2.34, 16.605], [6.753, 6.444, 22.178], [4.708, 5.837, 16.726], [2.849, 4.788, 15.132], [5.617, 6.276, 18.427], [8.412, 4.885, 17.274], [2.015, 6.514, 16.916], [4.092, 1.188, 21.074], [7.903, 1.195, 22.616], [8.225, 9.945, 20.799], [5.596, 2.89, 18.487], [7.9, 8.195, 22.611], [4.091, 4.691, 21.073], [5.476, -0.504, 18.502], [2.972, 6.439, 20.786], [9.343, 8.194, 21.092], [9.649, 8.22, 18.831], [1.638, -0.237, 16.595], [4.152, 2.962, 17.128], [5.499, 9.942, 20.592], [10.72, 1.186, 22.562], [10.751, 9.932, 20.606], [0.618, 6.589, 18.49], [10.869, 2.984, 18.433], [3.441, 6.37, 13.049], [0.891, 5.896, 12.73], [5.367, 9.081, 14.992], [8.442, 8.233, 16.928], [9.054, 7.583, 14.725], [7.54, 0.767, 12.733], [10.78, 6.439, 14.965], [0.404, -0.248, 14.89], [7.34, 6.708, 17.509], [9.18, 1.792, 12.363], [9.258, 2.98, 14.228], [1.76, 9.724, 12.33], [1.649, 3.005, 16.768], [1.738, 3.18, 14.695], [4.296, 7.942, 15.263], [9.606, -0.389, 16.769], [9.87, 6.338, 16.867], [1.547, 1.258, 18.64], [0.824, 3.218, 12.091]]}, "run_times": ["melt and quench of 2 cells with the learned potential PET-MAD, 64 runs (163 atoms): 2,626 to 5,977 s each on 4 vCPUs (AMD EPYC, Intel Xeon).", "r²SCAN relaxation, 128 runs (163 atoms): 97 to 1,027 s each on 16 vCPUs (AMD EPYC, Intel Xeon).", "HSE06 single point, 4 runs (163 atoms): 608 to 987 s each on 16 vCPUs (AMD EPYC, Intel Xeon)."]}